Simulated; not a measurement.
{"material": "amorphous SiO₂/largely crystalline HfO₂ with an oxide layer of 75% Ra and 25% Ta", "family": "dipole layers between amorphous silica and largely crystalline hafnia", "design": {"dopant": "Ra", "codopant": "Ta", "share": 25}, "added_cations_1e14_per_cm2": {"Ra": 5.44, "Ta": 1.81}, "method": "Learned potentials made this structure. NEP89 quenched the two films, and PET-MAD relaxed them, and then, with every mass set to 25 u, melted the middle of the stack at 5000 K, held it at 3200 K for 4.5 ps, cooled it to 1400 K in 9 ps and then to 100 K, and relaxed it. r²SCAN at 500 eV (PAW, Γ point, dipole correction) then relaxed it for up to 12 steps, towards 0.12 eV/Å. Atoms tagged 0 stayed where the potentials put them, and those tagged 2 moved as one body. The undoped stacks' and crystalline oxides' values were calculated beforehand in the DFT code, with the same PAW files. A threshold shift is the vacuum step of a blank, which is the same stack with a layer of HfO₂, less this stack's.", "check_against_measurements": "This method missed its check: for six elements, differences between mean shifts were 0.32 V off, where 0.25 was allowed and predicting no change gives 0.44. That supports a large change's direction, and not its size. The other quantities are unchecked. No measured shift was compared for Ra.", "limits": "There is no silicon channel, gate metal or fixed charge, and the layer was put at the interface by hand. The potentials have no explicit long-range electrostatics. PET-MAD's energies favour large dipoles more than r²SCAN's do, so it probably exaggerates differences between layers. The slab's free faces can set its gap. The melt's height is fixed by an assumed volume for each oxide, which the added thickness mostly repeats.", "note": "This is one small glass. Its step scatters from glass to glass by 0.6 to 1.2 V, depending on the layer, so only the mean of many is a prediction. A state's shares are as the DFT code divides it among the atoms, and another division would give other shares.", "zero_of_the_shifts": "The blank only adds HfO₂ to HfO₂, which should shift nothing, yet its vacuum step lies 0.26 ± 0.05 V from that of the stack with no layer, for an unknown cause. So the zero of these shifts is unsure by about that much, and those from the blank were mostly more negative than the measured ones.", "threshold_shift_of_all_cells_V": {"mean": -0.951, "standard_error": 0.089, "cells": 128, "mean_from_the_stack_with_no_layer": -0.686}, "r2SCAN": {"vacuum_step_hafnia_less_silica_eV": -0.305, "slab_gap_eV": 4.01, "highest_filled_state_shares": {"O": 0.95, "Si": 0.0, "Hf": 0.05, "Ra": 0.0, "Ta": 0.0}, "lowest_empty_state_shares": {"O": 0.48, "Si": 0.01, "Hf": 0.22, "Ra": 0.2, "Ta": 0.1}, "threshold_shift_V": -1.123, "largest_force_left_eV_per_angstrom": 0.103, "dopants": {"Ra": {"effective_coordination_number": 6.18, "oxygen_bond_angstrom": 2.822, "share_of_its_oxygens_on_Si": 0.33, "share_of_its_oxygens_on_Hf": 0.64}, "Ta": {"effective_coordination_number": 4.56, "oxygen_bond_angstrom": 1.932, "share_of_its_oxygens_on_Si": 0.3, "share_of_its_oxygens_on_Hf": 0.5}}, "Si_O_Si_bridges": 45, "oxygens_on_one_Si": 6, "O_O_bonds": 0}, "structure_from_the_learned_potentials": {"cell_angstrom": [10.5, 10.5, 30.0], "elements": "O Si Si Si O O O Si O O O Si Si O Si O Si Si Si O Si O O Si O O O Si Si O O O O O Si O O Si O O Si O O O O Si O O Si O O O O Si O Si O O O Si Si O O Si O O O O O O O O O O O O O O O Hf O O O Hf O O O Hf O O Hf O Hf O O O O Hf O O O Hf O O Hf O O Hf Hf Hf O O O Hf O Hf O O O O O Hf Hf Hf Hf O O O Hf Hf O O Hf O O O Hf Hf Hf O Hf O O O O Ra O O O O O Ta O Ta Ra Ra Ra Ra O O Ra O O", "tags": "0011110000011011100100011010011000111010011111001101010011111000110111101221211111121212122121112112222112212112212122121212211112221222112122211111111111111111111", "positions_angstrom": [[3.377, 3.662, 5.866], [4.443, 4.417, 6.85], [7.219, 6.679, 8.964], [1.763, 0.304, 13.944], [7.258, 7.631, 13.653], [0.837, 5.91, 11.603], [4.053, 10.207, 8.314], [3.452, 9.07, 7.311], [10.32, 10.194, 5.679], [0.429, 7.787, 6.962], [9.6, 4.135, 7.177], [3.43, 9.008, 12.303], [4.238, 0.375, 9.785], [0.727, 4.237, 5.222], [5.771, 7.016, 13.396], [5.466, 6.766, 15.0], [0.782, 7.531, 11.307], [1.226, 7.245, 8.311], [0.24, 4.218, 8.296], [1.386, 3.276, 11.968], [5.361, 7.169, 6.794], [0.87, 9.965, 8.134], [9.397, 2.346, 5.188], [8.828, 8.927, 10.475], [0.698, 1.404, 9.984], [4.699, 8.564, 6.407], [7.937, 1.875, 9.954], [9.644, 3.925, 5.59], [10.428, 0.563, 8.809], [2.047, 8.179, 12.069], [9.357, 10.098, 9.508], [4.219, 6.012, 6.727], [7.773, 5.666, 7.821], [6.551, 6.678, 5.802], [0.668, 1.914, 11.53], [3.605, 1.894, 9.948], [9.914, 3.809, 9.667], [0.819, 9.331, 6.634], [2.713, 5.126, 13.278], [2.749, 7.837, 8.149], [1.814, 3.294, 6.068], [8.317, 7.716, 9.531], [3.157, 10.011, 13.579], [9.877, 2.384, 14.825], [5.916, 5.538, 12.67], [2.073, 4.77, 11.902], [6.019, 4.172, 6.457], [0.948, 5.666, 8.407], [7.028, 0.832, 10.925], [7.703, 9.806, 11.261], [9.992, 1.498, 7.556], [9.834, 8.275, 11.649], [1.41, 1.772, 5.658], [3.988, 3.489, 9.891], [2.364, 9.515, 6.183], [7.235, 5.285, 6.312], [4.661, 7.989, 12.684], [2.957, 4.565, 10.549], [0.774, 7.821, 9.735], [8.796, 3.06, 10.607], [6.361, 4.801, 11.29], [4.112, 3.984, 8.374], [5.928, 7.349, 8.322], [10.37, 1.303, 5.974], [6.582, 5.967, 10.244], [9.608, 2.329, 11.831], [1.483, 3.366, 7.666], [5.823, 0.502, 9.924], [3.693, 9.895, 10.973], [7.874, 4.149, 11.415], [5.368, 3.671, 10.745], [8.346, 4.826, 5.195], [1.51, 8.812, 20.313], [3.434, 5.301, 22.994], [10.433, 0.05, 22.991], [9.677, 7.962, 18.122], [6.933, 7.829, 22.804], [7.667, 2.734, 17.938], [5.974, 4.927, 19.033], [10.034, 6.098, 17.013], [5.005, 6.226, 21.115], [0.614, 4.571, 15.965], [0.698, 9.826, 14.653], [10.434, 3.827, 24.38], [8.91, 5.361, 18.591], [8.682, 2.534, 24.751], [0.903, 6.042, 18.699], [1.684, 1.164, 23.274], [6.594, 8.198, 19.87], [5.183, 7.786, 24.759], [3.434, 3.826, 24.377], [6.659, 9.305, 15.902], [5.186, 1.163, 23.274], [1.188, 7.275, 16.527], [7.061, 0.268, 18.984], [5.203, 0.364, 21.169], [3.432, 2.575, 22.79], [1.363, 1.742, 19.036], [1.778, 6.011, 21.195], [1.688, 4.974, 24.811], [3.434, 0.048, 22.988], [8.684, 6.419, 23.291], [1.683, 2.533, 24.744], [2.279, 2.565, 17.378], [6.943, 4.477, 17.291], [8.684, 10.23, 24.808], [10.435, 5.303, 22.998], [7.049, 9.988, 20.793], [10.433, 9.083, 24.386], [3.342, 10.097, 20.688], [3.906, 8.655, 19.405], [5.184, 2.532, 24.746], [10.426, 2.579, 22.793], [0.246, 5.268, 20.382], [5.184, 4.973, 24.809], [2.074, 7.818, 18.541], [10.425, 7.83, 22.805], [8.681, 7.787, 24.766], [9.139, 10.446, 16.57], [6.932, 2.577, 22.791], [0.875, 3.398, 20.026], [8.683, 1.167, 23.276], [8.689, 1.003, 18.107], [5.186, 6.415, 23.287], [6.935, 3.826, 24.379], [10.315, 2.279, 17.608], [6.807, 6.923, 17.572], [1.612, 0.799, 21.155], [0.154, 9.074, 16.425], [3.434, 9.082, 24.383], [6.936, 5.302, 22.996], [1.685, 10.229, 24.805], [10.459, 9.874, 20.967], [5.183, 10.229, 24.806], [1.681, 7.787, 24.758], [8.686, 4.975, 24.812], [8.326, 7.264, 19.388], [5.165, 6.893, 19.308], [6.934, 9.081, 24.385], [8.844, 8.814, 20.612], [1.684, 6.416, 23.288], [6.935, 0.049, 22.991], [3.432, 7.827, 22.802], [8.611, 0.825, 21.213], [1.695, 9.585, 17.571], [9.421, 4.835, 13.641], [6.804, 1.445, 12.352], [3.275, 1.017, 19.295], [8.272, 5.316, 15.965], [2.039, 1.59, 14.911], [5.444, 3.674, 16.397], [7.189, 7.61, 15.76], [10.303, 0.412, 19.238], [0.746, 2.688, 16.018], [3.613, 4.057, 20.508], [3.42, 5.245, 15.751], [8.33, 0.161, 13.931], [4.711, 1.068, 17.014], [3.547, 6.462, 18.189], [8.924, 6.114, 21.021], [7.708, 3.602, 20.562], [9.148, 7.674, 15.659], [1.093, 0.719, 12.508]]}, "structure_after_r2SCAN": {"cell_angstrom": [10.5, 10.5, 30.0], "elements": "O Si Si Si O O O Si O O O Si Si O Si O Si Si Si O Si O O Si O O O Si Si O O O O O Si O O Si O O Si O O O O Si O O Si O O O O Si O Si O O O Si Si O O Si O O O O O O O O O O O O O O O Hf O O O Hf O O O Hf O O Hf O Hf O O O O Hf O O O Hf O O Hf O O Hf Hf Hf O O O Hf O Hf O O O O O Hf Hf Hf Hf O O O Hf Hf O O Hf O O O Hf Hf Hf O Hf O O O O Ra O O O O O Ta O Ta Ra Ra Ra Ra O O Ra O O", "tags": "0011110000011011100100011010011000111010011111001101010011111000110111101221211111121212122121112112222112212112212122121212211112221222112122211111111111111111111", "positions_angstrom": [[3.377, 3.662, 5.866], [4.443, 4.417, 6.85], [7.2, 6.654, 8.975], [1.709, 0.201, 13.958], [7.23, 7.493, 13.609], [0.765, 5.871, 11.605], [4.053, 10.207, 8.314], [3.452, 9.07, 7.311], [10.32, 10.194, 5.679], [0.429, 7.787, 6.962], [9.6, 4.135, 7.177], [3.41, 8.946, 12.283], [4.212, 0.357, 9.798], [0.727, 4.237, 5.222], [5.727, 6.926, 13.365], [5.378, 6.673, 14.945], [0.747, 7.489, 11.304], [1.226, 7.245, 8.311], [0.24, 4.218, 8.296], [1.352, 3.243, 12.023], [5.361, 7.169, 6.794], [0.87, 9.965, 8.134], [9.397, 2.346, 5.188], [8.818, 8.916, 10.449], [0.672, 1.378, 10.012], [4.699, 8.564, 6.407], [7.925, 1.833, 9.931], [9.644, 3.925, 5.59], [10.428, 0.563, 8.809], [2.031, 8.116, 12.037], [9.351, 10.065, 9.459], [4.219, 6.012, 6.727], [7.773, 5.666, 7.821], [6.551, 6.678, 5.802], [0.627, 1.885, 11.575], [3.55, 1.863, 9.915], [9.904, 3.78, 9.646], [0.819, 9.331, 6.634], [2.74, 5.15, 13.215], [2.749, 7.837, 8.149], [1.814, 3.294, 6.068], [8.304, 7.676, 9.542], [3.109, 9.931, 13.558], [9.858, 2.228, 14.761], [5.869, 5.454, 12.628], [2.025, 4.742, 11.899], [6.019, 4.172, 6.457], [0.948, 5.666, 8.407], [7.008, 0.817, 10.934], [7.682, 9.785, 11.209], [9.992, 1.498, 7.556], [9.823, 8.287, 11.627], [1.41, 1.772, 5.658], [3.931, 3.456, 9.878], [2.364, 9.515, 6.183], [7.235, 5.285, 6.312], [4.656, 7.938, 12.622], [2.863, 4.502, 10.511], [0.76, 7.8, 9.73], [8.777, 3.024, 10.58], [6.319, 4.743, 11.253], [4.112, 3.984, 8.374], [5.928, 7.349, 8.322], [10.37, 1.303, 5.974], [6.52, 5.914, 10.204], [9.57, 2.315, 11.821], [1.483, 3.366, 7.666], [5.789, 0.507, 9.941], [3.66, 9.857, 10.959], [7.837, 4.116, 11.348], [5.314, 3.618, 10.722], [8.346, 4.826, 5.195], [1.321, 8.626, 20.354], [3.27, 4.998, 23.077], [10.269, -0.253, 23.074], [9.408, 7.795, 18.082], [6.768, 7.525, 22.886], [7.534, 2.559, 17.895], [5.933, 4.818, 19.14], [9.894, 5.952, 17.035], [4.82, 6.032, 21.218], [0.484, 4.45, 15.965], [0.673, 9.69, 14.668], [10.27, 3.524, 24.462], [8.76, 5.15, 18.573], [8.518, 2.23, 24.834], [0.653, 5.985, 18.814], [1.519, 0.86, 23.356], [6.44, 7.986, 19.892], [5.018, 7.482, 24.842], [3.27, 3.522, 24.459], [6.638, 9.129, 15.884], [5.021, 0.859, 23.356], [1.098, 7.141, 16.635], [6.977, 0.102, 19.06], [5.051, 0.084, 21.248], [3.268, 2.271, 22.873], [1.22, 1.544, 19.003], [1.606, 5.727, 21.283], [1.523, 4.67, 24.893], [3.269, -0.256, 23.07], [8.519, 6.116, 23.374], [1.518, 2.23, 24.827], [2.172, 2.438, 17.4], [6.833, 4.368, 17.355], [8.52, 9.926, 24.89], [10.27, 5.0, 23.081], [6.909, 9.751, 20.822], [10.268, 8.779, 24.469], [3.181, 9.938, 20.707], [3.736, 8.482, 19.449], [5.019, 2.229, 24.828], [10.262, 2.275, 22.875], [0.082, 5.042, 20.429], [5.02, 4.669, 24.892], [1.925, 7.653, 18.62], [10.26, 7.526, 22.887], [8.517, 7.483, 24.848], [9.037, 10.273, 16.528], [6.768, 2.273, 22.874], [0.728, 3.188, 19.994], [8.519, 0.863, 23.359], [8.533, 0.827, 18.052], [5.022, 6.111, 23.37], [6.771, 3.522, 24.462], [10.213, 2.037, 17.529], [6.644, 6.74, 17.541], [1.444, 0.57, 21.22], [0.046, 8.92, 16.436], [3.269, 8.778, 24.465], [6.771, 4.998, 23.078], [1.52, 9.925, 24.887], [10.268, 9.725, 20.994], [5.018, 9.925, 24.888], [1.517, 7.483, 24.84], [8.521, 4.671, 24.894], [8.165, 7.023, 19.426], [4.986, 6.679, 19.421], [6.77, 8.777, 24.468], [8.709, 8.558, 20.652], [1.52, 6.112, 23.37], [6.77, -0.255, 23.074], [3.267, 7.523, 22.885], [8.467, 0.548, 21.319], [1.48, 9.492, 17.684], [9.255, 4.707, 13.675], [6.795, 1.407, 12.366], [3.141, 0.884, 19.351], [8.122, 5.204, 15.97], [2.021, 1.465, 14.933], [5.305, 3.624, 16.47], [7.12, 7.419, 15.756], [10.069, 0.313, 19.298], [0.667, 2.562, 16.003], [3.452, 3.837, 20.598], [3.261, 5.218, 15.791], [8.349, -0.093, 13.893], [4.521, 1.077, 16.967], [3.347, 6.214, 18.348], [8.756, 5.838, 21.07], [7.571, 3.325, 20.644], [9.11, 7.494, 15.591], [1.026, 0.665, 12.534]]}, "run_times": ["melt and quench of 2 cells with the learned potential PET-MAD, 64 runs (163 atoms): 2,093 to 5,482 s each on 4 vCPUs (AMD EPYC, Intel Xeon).", "r²SCAN relaxation, 128 runs (163 atoms): 359 to 2,235 s each on 16 vCPUs (AMD EPYC, Intel Xeon).", "HSE06 single point, 4 runs (163 atoms): 521 to 1,198 s each on 16 vCPUs (AMD EPYC, Intel Xeon)."]}